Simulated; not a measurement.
{"formula": "SnTa2O6", "space_group": "C2/c", "property": "lattice thermal conductivity", "of": {"temperature_K": 600}, "method": {"name": "the phonons' Boltzmann equation with three-phonon, four-phonon and isotope scattering, and wave-like tunnelling between branches, on forces from r²SCAN", "program": "The DFT code, phono3py 4.13 and FourPhonon 1.3, with our own scripts for the force constants", "known_error": "In our test of r²SCAN near 300 K on 7 crystals with such strongly damped phonons, it was typically a factor of 1.4 from the measured value, and mostly too low."}, "notes": ["The crystal is taken as perfectly ordered, and any mixing of its elements on one kind of site, as in a solid solution, would usually lower the conductivity, and greatly if their masses differ widely.", "The conductivity is a mean over directions, for the perfect lattice as it is at 0 K, whether or not that survives to this temperature.", "The force constants were fitted to the forces in 78 randomly displaced supercells, with Born charges found by perturbation theory with r²SCAN.", "The strongest bonds set the cubic forces' share, which says little of a loosely held atom.", "The carriers' medians are weighted by the heat that each mode carries, and that of the free path needn't be the product of the other two. These medians follow whichever modes still carry the heat, so more scattering can raise them.", "Branches are counted from the lowest at each wavevector.", "The phonons' mesh has 378 wavevectors, and a listed mode's share of the heat is that of all its equivalent wavevectors together. The modes nearest Γ also stand for the longer waves that the mesh misses, so their shares, and those of the lowest frequencies, depend on the mesh. The four-phonon rates are sampled at random, so the lifetime and share of a mode that is scattered mostly that way can be far off.", "Tunnelling between branches is in the conductivity, and is left out of the shares of the heat and of the medians. Tunnelling isn't calculated again for any figure in grains, with one isotope or without four-phonon scattering.", "The grains' walls are taken to scatter every phonon.", "Wavevectors q are in the reciprocal axes of the conventional cell.", "The values leave out spin–orbit coupling.", "The remaining notes are on the crystal's structure and ground state.", "The gap in r²SCAN is typically 20 to 30% too narrow, by our tests."], "caution": "Some of these results are doubtful; see the notes after them.", "structure": {"cell": {"a": 17.264, "b": 4.87, "c": 5.556, "beta": 91.38}, "sites": [["Sn", "4e", 0, 0.2289, 0.25], ["Ta", "8f", 0.1699, 0.2434, 0.6635], ["O", "8f", 0.073, 0.08, 0.5945], ["O", "8f", 0.1442, 0.4594, 0.9279], ["O", "8f", 0.2188, 0.062, 0.3515]], "relaxed_in": "r²SCAN", "starting_structure": "a calculated one from the Materials Project"}, "values": {"conductivity_W_per_m_K": 2.0, "conductivity_by_axis_W_per_m_K": {"a": 1.7, "b": 1.8, "c": 2.5}, "principal_conductivities_W_per_m_K": [1.6, 1.8, 2.6], "isotopically_pure_conductivity_W_per_m_K": 2.0, "conductivity_in_100_nm_grains_W_per_m_K": 1.8, "lattice_thermal_diffusivity_mm2_per_s": 0.67, "isochoric_heat_capacity_MJ_per_m3_K": 2.96, "heat_carriers": {"median_free_path_nm": 4.8, "median_speed_km_per_s": 2.5, "median_lifetime_ps": 2.4, "percent_of_heat_capacity_that_carries_half_the_heat": 0.9}, "frequency_below_which_heat_is_carried_cm-1": {"50%": 58, "90%": 399}, "percent_of_heat_by_frequency_cm-1": {"0 to 100": 63, "100 to 200": 14, "200 to 300": 8, "300 to 400": 5, "400 to 500": 2, "500 to 600": 1, "600 to 700": 1, "over 700": 5}, "percent_of_heat_by_branch": {"1": 21, "2": 19, "3": 15, "4": 2, "5": 3, "6": 2, "7 to 54": 38}, "modes_that_carry_the_most_heat": [{"branch": 3, "at": "q = (0, 1/9, 0)", "equivalent_wavevectors": 2, "frequency_cm-1": 38, "speed_km_per_s": 4.9, "lifetime_ps": 13, "percent_of_heat": 4.4}, {"branch": 2, "at": "q = (1/3, 0, 0)", "equivalent_wavevectors": 2, "frequency_cm-1": 18, "speed_km_per_s": 2.8, "lifetime_ps": 44, "percent_of_heat": 3.7}, {"branch": 3, "at": "q = (1/3, 0, 0)", "equivalent_wavevectors": 2, "frequency_cm-1": 33, "speed_km_per_s": 5.1, "lifetime_ps": 12, "percent_of_heat": 3.3}, {"branch": 2, "at": "q = (0, 0, 1/7)", "equivalent_wavevectors": 2, "frequency_cm-1": 32, "speed_km_per_s": 3.5, "lifetime_ps": 14, "percent_of_heat": 2.8}, {"branch": 1, "at": "q = (1/3, 1/9, 0)", "equivalent_wavevectors": 4, "frequency_cm-1": 26, "speed_km_per_s": 2.6, "lifetime_ps": 15, "percent_of_heat": 2.3}, {"branch": 1, "at": "q = (0, 1/9, 1/7)", "equivalent_wavevectors": 4, "frequency_cm-1": 29, "speed_km_per_s": 2.5, "lifetime_ps": 12, "percent_of_heat": 1.9}, {"branch": 3, "at": "q = (0, 0, 1/7)", "equivalent_wavevectors": 2, "frequency_cm-1": 44, "speed_km_per_s": 4.6, "lifetime_ps": 5.5, "percent_of_heat": 1.9}, {"branch": 1, "at": "q = (0, 0, 1/7)", "equivalent_wavevectors": 2, "frequency_cm-1": 23, "speed_km_per_s": 2.8, "lifetime_ps": 14, "percent_of_heat": 1.8}], "heat_capacity_weighted_anharmonic_linewidth_percent_of_frequency": 7.7, "cubic_forces_at_classical_thermal_displacements_percent_of_harmonic": 21, "four_phonon_percent_of_heat_carrying_phonons_scattering": 24, "tunnelling_percent_of_conductivity": 37}, "ground_state": {"method": "r²SCAN", "program": "dft", "energy_above_hull_meV_per_atom": 0, "magnetic_order": "none"}, "notes_on_the_results": {"notes": ["The direction of the lowest principal value lies 18° from a.", "The conductivity would be 26% higher without four-phonon scattering, and unchanged in the relaxation-time approximation.", "Our own correction for the longest sound waves, which phono3py's mesh samples poorly, gives 9% of the conductivity.", "At 600 K its phonons are strongly damped. Heat then also shifts their frequencies, which is left out, and can change the value by a third or more.", "A separate calculation of its harmonic spectrum, by frozen waves, found no imaginary mode at its own wavevectors.", "The remaining notes are on the crystal's structure and ground state.", "The crystal's relaxation began in space group Cc with 18 atoms in the primitive cell, and ended within 0.03 Å of the higher symmetry of space group C2/c."]}, "run_times": {"this_property": ["Drawing of randomly displaced supercells: 2 s on 4 vCPUs (AMD EPYC).", "r²SCAN single point, 78 runs: from 10 s (54 atoms, 2×2×2 k-mesh) to 69 s (90 atoms, 6 k-points) on 16 vCPUs, summing to 27 min.", "r²SCAN single point, 4 runs: from 28 s (54 atoms, 6 k-points) to 41 s (90 atoms, 2 k-points) on 4 vCPUs, summing to 2.3 min.", "r²SCAN DFPT permittivity and Born charges with their ground state (18 atoms, 72 k-points, 576-point k-mesh for the field's response in a reduced basis): 8.4 min on 16 vCPUs (Intel Xeon).", "phono3py and FourPhonon, phonon Boltzmann transport with three-phonon scattering and randomly sampled four-phonon processes, after a fit of force constants to given forces (18 atoms, 378 three-phonon q-points): 6.5 min on 16 vCPUs (AMD EPYC).", "Together these used 11 vCPU-hours."]}}